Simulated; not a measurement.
{"formula": "WCr", "space_group": "Imma", "property": "orbital make-up of the electronic states", "method": {"name": "r²SCAN, with Löwdin's projections of the states", "program": "our DFT code", "known_error": "In our tests on 61 crystals, our DFT code and VASP agreed within 0.05 eV on a centre and 1 point on a share nine times in ten, but another choice of orbitals often changes a share by 10 to 60% of itself, and typically moves a centre by 0.1 eV, or by 0.3 for an early metal's d and 0.7 for a metal's p."}, "notes": ["Our DFT code projects the states on free atoms' orbitals, made orthogonal by Löwdin's method, and our own script averages over energy, so counts and shares are approximate.", "A shell's centre is the mean energy of the middle 80% of its filled states, over all its element's atoms, and its marks are the means around their 10% and 90% points. Its count includes its share of the bonds, so a formally empty shell has one too.", "Energies are from the Fermi level, and states are counted down to −17 eV. A shell may have gaps between its marks, so its centre is a mean and needn't be a level. Weight in a distant band can pull a mark far out, and the centre too.", "Densities of states are of both spins, and are converged to about 5%, except beside narrow peaks and in dips. Those at the Fermi level are averaged over about 0.1 eV, so beside a steep edge they take in its tail.", "The rest of the states lies in shells that aren't named, such as most elements' outer s, or in no orbital, as between the atoms. Most metals' empty p shells aren't projected on, so their neighbours' counts and shares take in part of that weight.", "These states are calculated without spin–orbit coupling, which would split W 5d.", "The remaining notes are on the crystal's structure and ground state.", "r²SCAN puts the magnetic metals Cr, Fe and Co too low in energy beside many of their compounds, so one that has been made can seem unstable, most of all where that element is among its competing phases.", "r²SCAN can give a metal moments that are too large, or that the real one lacks, and can choose the wrong order."], "caution": "The crystal's structure or ground state is in some doubt; see the notes after the results.", "values": {"filled_shells": {"W 5d": {"electrons_per_atom": 4.9, "centre_eV": -2.98, "lower_mark_eV": -4.9, "upper_mark_eV": -1.1}, "Cr 3d": {"electrons_per_atom": 5.1, "centre_eV": -2.28, "lower_mark_eV": -4.4, "upper_mark_eV": -0.9}}, "states_at_the_fermi_level_per_eV_per_atom": 0.31, "mean_states_per_eV_per_atom_in_ranges_from_the_fermi_level": {"−1.5 to 0 eV": 0.88, "−0.3 to 0 eV": 0.45, "0 to 0.3 eV": 0.27, "0 to 1.5 eV": 1.05}, "shares_at_the_fermi_level_percent": {"Cr 3d": 48, "W 5d": 33, "the rest": 19}, "states_at_the_fermi_level_per_eV_per_atom_of_its_element": {"W 5d": 0.21, "Cr 3d": 0.3}}, "structure": {"cell": {"a": 3.036, "b": 4.277, "c": 8.588}, "sites": [["W", "4e", 0, 0.25, 0.1234], ["Cr", "4e", 0, 0.25, 0.625]], "relaxed_in": "r²SCAN", "starting_structure": "a calculated one from the Alexandria database"}, "ground_state": {"method": "r²SCAN", "program": "our DFT code", "energy_above_hull_meV_per_atom": 183, "magnetic_order": "antiferromagnetic"}, "notes_on_the_results": {"notes": ["Within 1.5 eV of the Fermi level the density of states, per eV and atom and averaged over about 0.1 eV, is highest (1.94) at +1.10 eV. Within 1.5 eV of the Fermi level it is lowest (0.27) at +0.10 eV.", "The remaining notes are on the crystal's structure and ground state.", "Another structure of this formula, one from Alexandria in space group Pm-3m, lies 39 meV per atom below the crystal."]}, "run_times": {"this_property": ["Our DFT code, r²SCAN single point with density of states (8 atoms, 384 k-points, 2,640-point k-mesh for the density of states, spin-polarised): 34 s on 16 vCPUs (Intel Xeon)."]}}